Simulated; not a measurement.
{"formula": "K2NpO4(O2)", "space_group": "C2/m", "property": "effective masses", "method": {"name": "r²SCAN without spin–orbit coupling or phonons, as the bare bands' conductivity masses, averaged over each edge's carriers at 300 K", "program": "The DFT code and BoltzTraP2 26.3.1"}, "notes": ["A carrier's mass is the harmonic mean over directions.", "The distance to the next band is the least at one k-point, among the states within 0.1 eV of the edge.", "A density-of-states mass is that of one band with both spins which would hold as many carriers.", "The moments are held in their order, which a real crystal may have lost at 300 K. Another order, even of nearly the same energy, can halve or double a heavy mass.", "Values are capped at 50 mₑ. A heavier mass is only rough, and the interpolation's noise can make it far too light.", "In reality an actinide's 5f bands are much changed by spin–orbit coupling and by correlation, which are left out, so the figures for any edge that is made of them are only a rough guide.", "Coordinates of k are in the reciprocal axes of the conventional cell.", "The remaining notes are on the crystal's structure and ground state.", "Where the moments lie on non-metals, the gap in r²SCAN can be far narrower than a hybrid functional's.", "With spin–orbit coupling a gap in r²SCAN is usually too narrow, so it needn't be nearer the real one than the gap without.", "r²SCAN can choose the wrong magnetic order, or give one to a crystal that really has none."], "caution": "Some of these results are doubtful; see the notes after them.", "structure": {"cell": {"a": 7.421, "b": 11.231, "c": 5.363, "beta": 130.37}, "sites": [["K", "4g", 0, 0.3325, 0], ["Np", "2a", 0, 0, 0], ["O", "4i", 0.1038, 0, 0.5353], ["O", "8j", 0.2241, 0.1203, 0.1569]], "relaxed_in": "r²SCAN", "starting_structure": "a calculated one from the Alexandria database"}, "values": {"electron_mass_mₑ": 27, "electron_masses_by_direction_mₑ": {"at 9° from c": 14, "at 9° from the normal to the bc plane": 24, "along b": "over 50"}, "electron_density_of_states_mass_mₑ": 12, "effective_density_of_conduction_states_at_300_K_per_cm3": 1e+21, "conduction_bottom_at": "zone-boundary point k = (0.5, 0.5, 0)", "distance_to_the_next_conduction_band_of_its_spin_eV": 0.54, "distance_to_the_conduction_bottom_of_the_other_spin_eV": 0.6, "hole_mass_mₑ": 3.8, "hole_masses_by_direction_mₑ": {"along c": 1.4, "along b": 24, "normal to the bc plane": "over 50"}, "hole_density_of_states_mass_mₑ": 4.8, "effective_density_of_valence_states_at_300_K_per_cm3": 2.6e+20, "valence_top_at": "zone-boundary point k = (0, 0, 0.5)", "distance_to_the_next_valence_band_of_its_spin_eV": 0.48, "distance_to_the_valence_top_of_the_other_spin_eV": 0.33}, "ground_state": {"method": "r²SCAN", "program": "dft", "energy_above_hull_meV_per_atom": 113, "magnetic_order": "ferromagnetic", "kind_of_order_is_decided_in_this_method": false}, "notes_on_the_results": {"notes": ["Electrons, whose edge lies at the zone-boundary point k = (0.5, 0.5, 0): 14.5 mₑ at 9° from c, 24.5 at 9° from the normal to the bc plane and 660 along b, with a harmonic mean of 26.9. Their density-of-states mass, that of one band with both spins which would hold as many carriers as all their valleys do, is 11.7 mₑ. At the edge's own wavevector, the next band of its spin lies 0.60 eV higher. Among the states within 0.1 eV of the edge, that vertical distance falls to about 0.54 eV. The other spin's edge lies about 0.60 eV higher.", "Holes, whose edge lies at the zone-boundary point k = (0, 0, 0.5): 1.35 mₑ along c, 24.0 along b and 61 normal to the bc plane, with a harmonic mean of 3.76. Their density-of-states mass, that of one band with both spins which would hold as many carriers as all their valleys do, is 4.77 mₑ. At the edge's own wavevector, the next band of its spin lies 0.63 eV lower. Among the states within 0.1 eV of the edge, that vertical distance falls to about 0.48 eV. The other spin's edge lies about 0.33 eV lower.", "HSE06 puts the conduction bottom at zone-boundary point k = (0, 0, 0.5), so the electrons' masses may differ from these.", "The gap of these bands, 0.89 eV, is well under HSE06's, 2.57, so their edges may be other states than the real ones, or have other shapes.", "The remaining notes are on the crystal's structure and ground state.", "The crystal's relaxation began in space group P-1 with 9 atoms in the primitive cell, and ended within 0.03 Å of the higher symmetry of space group C2/m.", "The magnetic order is undecided, since the lowest states are too close to rank with confidence.", "The gap depends on the order: in r²SCAN and on the same k-points, another state, with opposed spins and no net moment, has a gap that is 0.15 eV wider."], "on_the_method": {"known_error": "We have no test on magnets or on bands as narrow as its electrons' and holes', whose masses depend strongly on the functional, and whose real carriers often hop as small polarons."}}, "run_times": {"this_property": ["r²SCAN single point with band energies, 5 runs (9 atoms, 288 k-points, spin-polarised): from 23 s to 58 s (both of those: bands at 320 k-points) on 16 vCPUs, summing to 3.5 min.", "BoltzTraP2, band interpolation and Boltzmann transport (9 atoms, 5 bands, 437 irreducible k-points): 4 s on 4 vCPUs (AMD EPYC).", "Together these used 57 vCPU-minutes."]}}